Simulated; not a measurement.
{"formula": "La2Ir4AlSi3", "space_group": "P-4m2", "property": "orbital make-up of the electronic states", "method": {"name": "r²SCAN, with Löwdin's projections of the states", "program": "our DFT code", "known_error": "In our tests on 61 crystals, our DFT code and VASP agreed within 0.05 eV on a centre and 1 point on a share nine times in ten, but another choice of orbitals often changes a share by 10 to 60% of itself, and typically moves a centre by 0.1 eV, or by 0.3 for an early metal's d and 0.7 for a metal's p."}, "notes": ["Our DFT code projects the states on free atoms' orbitals, made orthogonal by Löwdin's method, and our own script averages over energy, so counts and shares are approximate.", "A shell's centre is the mean energy of the middle 80% of its filled states, over all its element's atoms, and its marks are the means around their 10% and 90% points. Its count includes its share of the bonds, so a formally empty shell has one too.", "Energies are from the Fermi level, and states are counted down to −12 eV, or −17 for La 5d, Al 3p and Si 3p. A shell may have gaps between its marks, so its centre is a mean and needn't be a level. Weight in a distant band can pull a mark far out, and the centre too.", "Densities of states are of both spins, and are converged to about 5%, except beside narrow peaks and in dips. Those at the Fermi level are averaged over about 0.1 eV, so beside a steep edge they take in its tail.", "The rest of the states lies in shells that aren't named, such as most elements' outer s, or in no orbital, as between the atoms. Most metals' empty p shells aren't projected on, so their neighbours' counts and shares take in part of that weight.", "The d shell of La is wide enough to take in part of the neighbours' states, so its weight in the filled states and at the Fermi level can be too high.", "The f shell of La is empty in the free atom, so its count is mixed in from other states, and its weight in the filled states and at the Fermi level depends much on the projection.", "These states are calculated without spin–orbit coupling, which would split Ir 5d."], "values": {"filled_shells": {"La 5d": {"electrons_per_atom": 2.2, "centre_eV": -3.04, "lower_mark_eV": -7.8, "upper_mark_eV": -0.3}, "La 4f": {"electrons_per_atom": 0.2, "centre_eV": -2.23, "lower_mark_eV": -5.2, "upper_mark_eV": -0.2}, "Ir 5d": {"electrons_per_atom": 8.1, "centre_eV": -3.24, "lower_mark_eV": -5.5, "upper_mark_eV": -1.5}, "Al 3p": {"electrons_per_atom": 2.0, "centre_eV": -4.11, "lower_mark_eV": -10.4, "upper_mark_eV": -0.4}, "Si 3p": {"electrons_per_atom": 2.8, "centre_eV": -4.11, "lower_mark_eV": -7.0, "upper_mark_eV": -0.8}}, "states_at_the_fermi_level_per_eV_per_atom": 0.62, "mean_states_per_eV_per_atom_in_ranges_from_the_fermi_level": {"−1.5 to 0 eV": 0.46, "−0.3 to 0 eV": 0.65, "0 to 0.3 eV": 0.51, "0 to 1.5 eV": 0.49}, "shares_at_the_fermi_level_percent": {"Ir 5d": 29, "La 5d": 27, "Si 3p": 21, "Al 3p": 9, "La 4f": 3, "the rest": 10}, "states_at_the_fermi_level_per_eV_per_atom_of_its_element": {"La 5d": 0.82, "La 4f": 0.1, "Ir 5d": 0.45, "Al 3p": 0.56, "Si 3p": 0.44}}, "structure": {"cell": {"a": 4.183, "c": 10.182}, "sites": [["La", "2g", 0, 0.5, 0.2526], ["Ir", "1a", 0, 0, 0], ["Ir", "1b", 0.5, 0.5, 0], ["Ir", "2g", 0, 0.5, 0.6348], ["Al", "1c", 0.5, 0.5, 0.5], ["Si", "1d", 0, 0, 0.5], ["Si", "2g", 0, 0.5, 0.8756]], "relaxed_in": "r²SCAN", "starting_structure": "a calculated one from the Alexandria database"}, "ground_state": {"method": "r²SCAN", "program": "our DFT code", "energy_above_hull_meV_per_atom": 16, "magnetic_order": "none"}, "notes_on_the_results": {"notes": ["Within 1.5 eV of the Fermi level the density of states, per eV and atom and averaged over about 0.1 eV, is highest (0.66) at −0.15 eV. Within 1.5 eV of the Fermi level it is lowest (0.35) at the upper end of that range."]}, "run_times": {"this_property": ["Our DFT code, r²SCAN single point with density of states (10 atoms, 324 k-points, 1,792-point k-mesh for the density of states): 27 s on 16 vCPUs (AMD EPYC)."]}}